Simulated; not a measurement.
{"formula": "Ba2IrGa3", "space_group": "P6_3/mmc", "property": "Bader charges", "method": {"name": "r²SCAN, with Bader's analysis of the density", "program": "our DFT code", "known_error": "In our tests on over 100 crystals, our DFT code's and VASP's mean charges of an element differed by 0.01 e in the median, and by about 0.3 e at most, in perchlorates, where our DFT code's match a calculation with all the electrons."}, "notes": ["A Bader charge is not an oxidation state: in a salt it's usually smaller, and in an alloy it also counts how the atoms share the space.", "Our own script averages the atoms' charges, and gives any maximum of the density on a bond between two like atoms of a non-metal or metalloid to those atoms.", "Electrons between the atoms, as in an electride, count as an atom's unless the density has a maximum there.", "The values leave out spin–orbit coupling."], "structure": {"cell": {"a": 6.235, "c": 8.667}, "sites": [["Ba", "4f", "1/3", "2/3", 0.0426], ["Ir", "2a", 0, 0, 0], ["Ga", "6h", 0.8597, 0.7194, 0.25]], "relaxed_in": "r²SCAN", "starting_structure": "a calculated one from the Alexandria database"}, "values": {"mean_charges_e": {"Ba": 1.12, "Ir": -1.41, "Ga": -0.28}, "mean_basin_volumes_Å3": {"Ba": 26.3, "Ir": 27.0, "Ga": 22.1}}, "ground_state": {"method": "r²SCAN", "program": "our DFT code", "energy_above_hull_meV_per_atom": 60, "magnetic_order": "none"}, "run_times": {"this_property": ["Our DFT code, r²SCAN single point with Bader charges (12 atoms, 384 k-points): 32 s on 4 vCPUs (AMD EPYC)."]}}